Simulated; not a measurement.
{"formula": "Cs2HgTcCl6", "space_group": "R-3m", "property": "magnetic ordering temperature, exchange couplings and magnons", "method": {"name": "r²SCAN+rVV10 fit to collinear orders' energies, with a classical Monte Carlo", "program": "The DFT code and UppASD 6.0.2", "known_error": "On insulators in our tests, it came within a quarter of the measured ordering temperature for 8 of 17, and was mostly too high."}, "notes": ["These values belong to the calculated collinear order, which may well not be the real one, and another order would have others.", "The couplings are from the energies of collinear orders, with the relaxed crystal held. 9 runs were made, in cells of up to 40 atoms. The k-meshes have 8 to 16 points.", "The model leaves out anisotropy, which can hold a collinear order against a small gain.", "The Curie–Weiss temperature is much rougher than an ordering temperature, and can have the wrong sign where couplings compete.", "A coupling's neighbours are the number of such pairs that an atom of its first site has, on average.", "With the same couplings, quantum spins S would have mean-field and Curie–Weiss temperatures (S + 1)/S times as large as these classical ones.", "An element's sites are numbered as they come in the structure.", "The values leave out spin–orbit coupling.", "The remaining notes are on the crystal's structure and ground state.", "Without a U, the gap in r²SCAN+rVV10 of a compound with moments on an open d shell can be several times too narrow.", "r²SCAN+rVV10 can choose the wrong magnetic order, or give one to a crystal that really has none."], "caution": "Some of these results are doubtful; see the notes after them.", "values": {"neel_temperature_K": null, "mean_field_temperature_K": null, "curie_weiss_temperature_K": -15, "model_keeps_the_order": false, "magnon_bandwidth_meV": null, "mean_spins_with_what_they_induce_μB": {"Tc1": 3.0, "Tc2": 3.0}, "chief_couplings": [{"pair": "Tc1–Tc1", "distance_Å": 7.11, "neighbours": 6, "spins": "67% opposed", "J_meV": -0.53}, {"pair": "Tc2–Tc2", "distance_Å": 7.11, "neighbours": 6, "spins": "67% opposed", "J_meV": -1.02}, {"pair": "Tc1–Tc2", "distance_Å": 9.21, "neighbours": 6, "spins": "33% opposed", "J_meV": 0.15}]}, "structure": {"cell": {"a": 7.11, "c": 49.475}, "sites": [["Cs", "6c", 0, 0, 0.1353], ["Cs", "6c", 0, 0, 0.3032], ["Hg", "6c", 0, 0, 0.4136], ["Tc", "3a", 0, 0, 0], ["Tc", "3b", 0, 0, 0.5], ["Cl", "18h", 0.157, 0.843, 0.0276], ["Cl", "18h", 0.1579, 0.8421, 0.4727]], "relaxed_in": "r²SCAN+rVV10", "starting_structure": "a calculated one from the Alexandria database"}, "ground_state": {"method": "r²SCAN+rVV10", "program": "dft", "energy_above_hull_meV_per_atom": 113, "magnetic_order": "antiferromagnetic"}, "notes_on_the_results": {"notes": ["They are fitted to E = −Σ J e·e over pairs of unit vectors, so a positive J favours parallel spins. There are 3 couplings, out to 9.2 Å, which take in those of longer bonds. The fit misses the energies by 0.01 meV per spin, where those energies span 3.7 meV per spin.", "All of one atom's couplings add up to: Tc1 +1.36, Tc2 +2.34 meV. In such a sum each counts as positive where it favours this order. In the model, parallel spins lie 2.8 meV per spin above this order, with the structure held.", "Cooled in UppASD, the model ends in a spiral or canted state, 0.24 meV per spin below this order. That gain is 20.7% of the cooled state's energy. In that state the Tc2–Tc2 pairs at 7.11 Å that are parallel in this order have a mean cosine of −0.50, and the Tc2–Tc2 pairs at 7.11 Å that are opposed in this order have a mean cosine of −0.50.", "In a classical Monte Carlo (UppASD) the cooled state orders at 2.5 K, against 12 K in mean field. Since that state isn't the collinear order that was calculated, neither of its temperatures is given as a value. In two directions or three the order has next to no stiffness against a slow twist, since its couplings are weak there, or cancel. The Monte Carlo's figure then rests on what little holds the order together, and on the shape of the sample that was simulated, so it isn't given as a value. Whether and where the real crystal orders would also depend on quantum fluctuations and on the anisotropy, which is left out.", "The remaining notes are on the crystal's structure and ground state.", "The crystal's strongest bonds, judged by their lengths, formed layers before its relaxation, and now form a three-dimensional network."]}, "run_times": {"this_property": ["r²SCAN+rVV10 single point, 7 runs (40 atoms, spin-polarised): from 9 s (8 k-points) to 18 s (10 k-points) on 16 vCPUs (AMD EPYC), summing to 94 s.", "r²SCAN+rVV10 single point, 2 runs (20 atoms, 16 k-points, spin-polarised): 13 to 14 s each on 4 vCPUs (AMD EPYC).", "UppASD, classical Heisenberg Monte Carlo temperature scan with the model's ground state (4 spins and 24 couplings per cell, supercells of some thousands of spins): 65 s on 16 vCPUs (AMD EPYC).", "Together these used 44 vCPU-minutes."]}}